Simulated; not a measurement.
{"formula": "Gd5Ru2O12", "space_group": "C2/m", "property": "surface energy and band edges", "of": {"face": "(0 0 1)", "termination": "half a plane of Ru, with 2 O at 0.57 Å beneath it as cut"}, "method": {"name": "r²SCAN on a slab", "program": "dft"}, "notes": ["The cut leaves half of one plane on each side, and a face that ends in a whole plane can have very different values.", "The cut breaks 16.5 Ru–O (1.93 to 2.03 Å) and 11.0 Gd–O (2.45 to 2.46 Å) bonds per nm², for the two new faces together.", "The slab is bare and stoichiometric. A learned potential (PET-OMat, with Tb for Gd) chose its cut and starting positions, from which r²SCAN relaxed it, with its middle held.", "The remaining notes are on the crystal's structure and ground state.", "r²SCAN can choose the wrong magnetic order, or give one to a crystal that really has none."], "caution": "Some of these results are doubtful; see the notes after them.", "structure": {"cell": {"a": 12.471, "b": 5.847, "c": 7.428, "beta": 107.47}, "sites": [["Gd", "2a", 0, 0, 0], ["Gd", "4i", 0.304, 0, 0.1412], ["Gd", "4i", 0.3097, 0, 0.6697], ["Ru", "4h", 0, 0.2356, 0.5], ["O", "4i", 0.0003, 0, 0.6901], ["O", "4i", 0.4996, 0, 0.3228], ["O", "8j", 0.1538, 0.2507, 0.0756], ["O", "8j", 0.162, 0.2564, 0.5811]], "relaxed_in": "r²SCAN", "starting_structure": "a calculated one from the Open Quantum Materials Database", "slab": {"atoms": 114, "thickness_A": 21.3, "surface_cell": {"a": 6.88, "b": 10.77, "gamma": 100.3}}}, "values": {"surface_energy_J_per_m2": null, "ionisation_energy_eV": null, "electron_affinity_eV": null}, "ground_state": {"method": "r²SCAN", "program": "dft", "energy_above_hull_meV_per_atom": 0, "magnetic_order": "antiferromagnetic"}, "notes_on_the_results": {"notes": ["The slab, or the cell that it's set against, may not have kept the crystal's state of spins and orbitals, since the slab has under a quarter of that cell's gap. So its figures are unreliable, and none is given as a value.", "The remaining notes are on the crystal's structure and ground state.", "Without a U, the gap in r²SCAN of a compound with moments on an open d shell can be several times too narrow.", "The ground state leaves out spin–orbit coupling, which is strong on Ru, and can change or remove the moments, and with them the order and any gap."], "on_the_method": {"known_error": "None applies, since it gives no value."}}, "run_times": {"this_property": ["The learned potential PET-OMat, first guess at the structure, which DFT may not use (38 atoms): 11 s on 4 vCPUs (AMD EPYC).", "The learned potential PET-OMat, screening and relaxations of candidate slabs, 4 runs: from 88 s (at most 96 atoms, 1 face) to 8.4 min (at most 195 atoms, 8 faces) on 16 vCPUs, summing to 18 min.", "r²SCAN relaxation in a fixed cell, 6 runs (spin-polarised, cell with vacuum): from 13 min (76 atoms, 6 k-points, 5 steps) to 3.6 h (114 atoms, 8 k-points, 6 steps) on 16 vCPUs (AMD EPYC), summing to 6.2 h.", "r²SCAN relaxation in a fixed cell (114 atoms, 24 k-points, spin-polarised, cell with vacuum, 4 steps): 67 min on 32 vCPUs (AMD EPYC).", "r²SCAN single point, 9 runs (spin-polarised): from 27 s (38 atoms, 24 k-points) to 11 min (76 atoms, 15 k-points, cell with vacuum) on 16 vCPUs, summing to 41 min.", "r²SCAN single point, 6 runs (spin-polarised): from 8.8 min (38 atoms, 480 k-points) to 2.6 h (114 atoms, 48 k-points, cell with vacuum) on 32 vCPUs, summing to 6.2 h.", "r²SCAN single point with band energies (114 atoms, 15 k-points, bands at 17 k-points, spin-polarised, cell with vacuum): 46 min on 32 vCPUs (AMD EPYC).", "r²SCAN single point with band energies, 2 runs (spin-polarised): 27 s (38 atoms, 18 k-points, bands at 1 k-point) and 22 min (114 atoms, 6 k-points, bands at 17 k-points, cell with vacuum) on 16 vCPUs (AMD EPYC).", "HSE06 single point with band energies (38 atoms, 18 k-points, bands at 4 k-points, spin-polarised): 14 min on 32 vCPUs (Intel Xeon).", "HSE06 single point, unfinished, 3 runs (76 atoms, spin-polarised, cell with vacuum): from 5.0 h to 6.3 h (both of those: 6 k-points) on 32 vCPUs (AMD EPYC), summing to 16 h.", "r²SCAN single point, with its SCF unconverged (114 atoms, 6 k-points, spin-polarised, cell with vacuum): 71 min on 16 vCPUs (AMD EPYC).", "Together these used 926 vCPU-hours.", "These runs were for 4 cuts of its faces together."]}}